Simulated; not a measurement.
{"property": "formation energy and charge levels of a defect in a 2D semiconductor or insulator", "host": "monolayer WS₂ (2H)", "formula": "WS2", "defect": "Si on a site of W beside a vacancy on a site of S", "symbol": "Si_W–v_S", "series": ["Atoms on a site of W, beside a vacancy on a site of S, in monolayer WS₂, with what is put in changing", "Monolayers with Si on the site of a cation beside a vacancy on the site of an anion, with the host changing"], "method": "Plane-wave PAW DFT in our DFT code, on a free-standing monolayer that repeats only in its plane, with no symmetry and no vibrations. r²SCAN+rVV10 made 78 rough relaxations in a cell of 48 sites at one k-point, from different sites, remade bonds, random moves and net spins, and from the lowest neutral shapes among 120 relaxations in the learned potential PET-MAD and in another. r²SCAN+rVV10 relaxed the lowest few at each charge in the main cell of 108 sites at Γ, and HSE06, which has no dispersion here, relaxed the lowest few of those, and each charge's shape at the next. r²SCAN+rVV10 also tried HSE06's lowest. rev-vdW-DF2 relaxed only r²SCAN+rVV10's lowest, or failing that HSE06's. Each of these three functionals has its own lattice, which is held. Forces were brought under 0.025 eV/Å. The charges from −2 to +2 were tried. The screened hybrid is a single point on HSE06's structure. It is r²SCAN with a share of exact exchange that follows the sheet's calculated screening, from 7% at short range to 100% at long range. Spin–orbit coupling is only in the values that name it, which are single points with any moment along the normal. Each listed charge's lowest state in the main cell was tested by our DFT code's search for lower electronic states. A charged cell is corrected to a lone defect by our own form of the dielectric-slab correction (after Komsa and others, Phys. Rev. X 4, 031044), with r²SCAN+rVV10's static polarisabilities and the far atoms' potentials.", "lab_check_and_known_error": "This kind missed its lab check for levels, sites and ionisation energies, and passed it for the type of doping. The levels were measured by tunnelling in Mo and W dichalcogenides on substrates, while these sheets are free, and are themselves uncertain by 0.1 to 0.35 eV. With spin–orbit shifts added, HSE06's one-electron levels missed 21 measured depths by 0.30 eV on average (14% of the gap, against a mark of 10%), mostly by being shallower, and ordered 87% of clearly different pairs rightly. Its charge transition levels missed 12 by 0.29 eV (15%), the screened hybrid's by 0.27 (14%), and both ordered only 55% rightly. HSE06 had the measured type of doping in 24 of 26 cases, and the site, shape or spin in 10 of 14, some of them measured on thicker crystals, and two hosts' ionisation energies missed by 3% on average. Before doubtful measurements were set aside those were 25 of 29, 10 of 15 and, for three hosts, 6%. No formation energy was checked against a measurement. In r²SCAN+rVV10, and mostly in Mo and W dichalcogenides, a cell about twice as large moved formation energies and levels by 0.02 eV on average (under 1% of the mean energy or gap), though a shallow carrier's can move by 0.2. In that functional VASP repeated 49 formation energies to 0.02 eV on average (0.7% of their mean size), and 99 levels to under 0.01 eV (0.3% of the gap). In 59 cases from across this kind, a search with three times the starts found an HSE06 state that was over 0.1 eV lower (4% of a typical gap) at 10 of 195 charges, by up to 0.85 eV, though at none in a Mo or W dichalcogenide.", "definitions": "A defect counts as named while its guests stay near their sites and no other atom leaves its own by most of a bond. Other defects of the same atoms, such as swaps, weren't searched in full. Charge transition levels are thermodynamic, between the lowest shapes and spins found at each charge, and include the weakly screened energy of charging a sheet in vacuum. Of the band gaps, only the screened hybrid's and G₀W₀'s have that energy too, so a level just beyond another method's edge (a negative depth) can be inside a free sheet's gap. The screened hybrid's depths can be a few tenths of an eV too large, as its gap is mostly wider than G₀W₀'s and lacks spin–orbit coupling. A substrate or a dielectric would narrow the gap, and make donors and acceptors shallower. A carrier spreads over the cell if its mean weight on the outer half of the atoms is over 60% of that on all. A charge that is only such a carrier isn't counted, and a method that doesn't hold a charge has no value for its levels. A defect that is positive at mid-gap acts as a donor, and one that is negative as an acceptor, while a neutral one may still be a deep trap. There two charges are given where a level lies within 0.1 eV, and a neutral defect's spread carrier counts as given up. The screening length is 2π times the in-plane polarisability. One-electron levels are Kohn–Sham eigenvalues above that method's valence band, aligned by the far atoms with no charge correction. They're among the ten bands on either side of the last filled one, less those that spread over the cell. Without spin or spin–orbit coupling each holds two electrons. HSE06's solid reservoirs have r²SCAN+rVV10's cells, which are scaled to its own minimum unless they hold layers, chains or molecules. In a limit that is rich in one of the host's elements, the monolayer sets the other's, and no further compound is considered. A method in which the monolayer is unstable against its elements has no such limits. Heights count from the bent sheet, and nearest atoms are in Å from the defect's middle, with z along the normal. Moments are Hirshfeld's. A small v is a vacancy.", "notes": ["Si_W–v_S(-1) is counted, in r²SCAN+rVV10 and the runs that start from it, with another shape. There: One S lies 1.55 Å inwards and 0.29 Å sideways from a site of S, with 1 Si at 2.21 Å and 2 W at 2.23 Å. One Si lies 0.66 Å sideways from a site of W, with 5 S at 2.21 and 2.23 (×4) Å and 2 W at 2.66 Å. A site of S is empty, and around it W–W is 3.65 Å, against 3.17 Å in the perfect sheet.", "In HSE06 the level to the charge +2 lies well inside the valence band, and isn't listed."], "host_values": {"lattice_constants_Å": {"HSE06": [3.159], "r²SCAN+rVV10": [3.17], "rev-vdW-DF2": [3.173]}, "bonds_in_HSE06_Å": {"W–S": [2.4]}, "band_gap_eV": {"HSE06": 2.36, "screened hybrid": 2.93, "r²SCAN+rVV10": 1.97, "rev-vdW-DF2": 1.86, "r²SCAN+rVV10 with spin–orbit coupling": 1.71, "G₀W₀ from r²SCAN, on HSE06's structure": 2.7}, "valence_band_from_the_vacuum_eV": {"HSE06": -6.11, "screened hybrid": -6.43, "r²SCAN+rVV10": -5.95, "rev-vdW-DF2": -5.93, "r²SCAN+rVV10 with spin–orbit coupling": -5.72}, "static_screening_length_in_r²SCAN+rVV10_Å": 37.7, "formation_energy_eV_per_formula_unit": {"HSE06": -2.74, "r²SCAN+rVV10": -2.55, "rev-vdW-DF2": -2.49}}, "formation_energy_when_neutral_eV": {"from diamond-structure Si, bcc W and α-S": {"HSE06": 5.69, "r²SCAN+rVV10": 5.54, "rev-vdW-DF2": 5.57}, "on the two limits": "They are lower bounds, since a guest's own compounds with the host's elements may form first, which can raise them by several eV.", "W-rich, with Si from diamond-structure Si": {"HSE06": 4.32, "r²SCAN+rVV10": 4.27, "rev-vdW-DF2": 4.32}, "S-rich, with Si from diamond-structure Si": {"HSE06": 2.95, "r²SCAN+rVV10": 2.99, "rev-vdW-DF2": 3.08}}, "energy_to_part_it_into_its_two_neutral_defects_eV": {"HSE06": 1.79, "r²SCAN+rVV10": 1.71, "rev-vdW-DF2": 1.55}, "charge_with_the_Fermi_level_at_mid_gap": {"HSE06": "0", "screened hybrid": "0", "r²SCAN+rVV10": "0", "rev-vdW-DF2": "0"}, "charges_stable_within_the_gap": {"HSE06": [1, 0, -1], "screened hybrid": [1, 0, -1]}, "charge_transition_levels": [{"transition": "(+1/0)", "from_the_vacuum_eV": {"HSE06": -5.89, "screened hybrid": -5.87, "r²SCAN+rVV10": -5.83, "rev-vdW-DF2": -5.89, "r²SCAN+rVV10 with spin–orbit coupling": -5.8}, "above_the_valence_band_eV": {"HSE06": 0.22, "screened hybrid": 0.56, "r²SCAN+rVV10": 0.13, "rev-vdW-DF2": 0.04, "r²SCAN+rVV10 with spin–orbit coupling": -0.08}, "below_the_conduction_band_eV": {"HSE06": 2.14, "screened hybrid": 2.37, "r²SCAN+rVV10": 1.85, "rev-vdW-DF2": 1.83, "r²SCAN+rVV10 with spin–orbit coupling": 1.79}}, {"transition": "(0/-1)", "caution": "Some of these results are doubtful; see the notes after them.", "from_the_vacuum_eV": {"HSE06": -4.52, "screened hybrid": -4.56, "r²SCAN+rVV10": -4.56, "rev-vdW-DF2": -4.58, "r²SCAN+rVV10 with spin–orbit coupling": -4.55}, "above_the_valence_band_eV": {"HSE06": 1.59, "screened hybrid": 1.87, "r²SCAN+rVV10": 1.39, "rev-vdW-DF2": 1.35, "r²SCAN+rVV10 with spin–orbit coupling": 1.18}, "below_the_conduction_band_eV": {"HSE06": 0.77, "screened hybrid": 1.06, "r²SCAN+rVV10": 0.58, "rev-vdW-DF2": 0.51, "r²SCAN+rVV10 with spin–orbit coupling": 0.54}, "notes_on_the_results": {"caution": ["At the charge -1, r²SCAN+rVV10 has another shape or spin than HSE06, and rev-vdW-DF2 starts from that."]}}, {"transition": "(-1/-2)", "caution": "Some of these results are doubtful; see the notes after them.", "from_the_vacuum_eV": {"HSE06": -3.4, "screened hybrid": -3.43, "r²SCAN+rVV10": -3.45, "rev-vdW-DF2": -3.71, "r²SCAN+rVV10 with spin–orbit coupling": -3.46}, "above_the_valence_band_eV": {"HSE06": 2.72, "screened hybrid": 3.0, "r²SCAN+rVV10": 2.5, "rev-vdW-DF2": 2.22, "r²SCAN+rVV10 with spin–orbit coupling": 2.27}, "below_the_conduction_band_eV": {"HSE06": -0.36, "screened hybrid": -0.07, "r²SCAN+rVV10": -0.53, "rev-vdW-DF2": -0.36, "r²SCAN+rVV10 with spin–orbit coupling": -0.56}, "notes_on_the_results": {"caution": ["At the charge -1, r²SCAN+rVV10 has another shape or spin than HSE06, and rev-vdW-DF2 starts from that."]}}], "agreement_of_the_methods": "HSE06, r²SCAN+rVV10 and rev-vdW-DF2 agree on the sign of the formation energy from the elements, and span 0.15 eV, or 3% of the largest. HSE06, screened hybrid, r²SCAN+rVV10 and rev-vdW-DF2 agree on its charge at mid-gap. From the vacuum, the 4 functionals' (+1/0) levels span 0.06 eV, or 3% of HSE06's gap. From the vacuum, the 4 functionals' (0/-1) levels span 0.06 eV, or 3% of HSE06's gap. From the vacuum, the 4 functionals' (-1/-2) levels span 0.31 eV, or 13% of HSE06's gap.", "states": [{"charge": 1, "method": "HSE06", "net_spin_μB": 1, "structure": "One S lies 1.24 Å inwards and 0.39 Å sideways from a site of S, with 1 Si at 2.20 Å and 2 W at 2.23 Å. One Si lies 0.09 Å along the normal and 0.75 Å sideways from a site of W, with 5 S at 2.20 and 2.23 (×4) Å and 2 W at 2.61 Å. A site of S is empty, and around it W–W is 3.37 Å, against 3.16 Å in the perfect sheet.", "largest_moments_μB": ["W 0.27", "W 0.27", "W 0.09", "W 0.09"], "Bader_charges_e": ["S -1.07", "Si +2.21"], "one_electron_levels_in_the_gap_eV": {"HSE06": ["0.19: up, filled, 66% on W, 33% on S", "1.44: up, empty, 66% on W, 33% on S", "1.87: up, empty, 51% on W, 46% on S", "2.25: up, empty, 56% on W, 42% on S", "0.86: down, empty, 65% on W, 34% on S", "1.57: down, empty, 67% on W, 33% on S", "1.97: down, empty, 52% on W, 45% on S"], "r²SCAN+rVV10 with spin–orbit coupling": ["0.09: filled", "0.38: empty", "0.77: empty", "0.87: empty", "1.17: empty", "1.26: empty", "1.61: empty", "1.69: empty"]}, "charge_correction_eV": 0.79, "nearest_atoms": ["S 0.00 0.35 -0.34", "Si 0.00 -1.84 -0.13", "S 1.64 -2.01 -1.62", "S -1.64 -2.01 -1.62", "W -1.69 1.78 0.01", "S 1.57 -1.96 1.46", "W 1.69 1.78 0.01", "S -1.57 -1.96 1.46", "W -1.59 -3.91 -0.05", "W 1.59 -3.91 -0.05", "S -3.17 0.74 1.55", "S 3.17 0.74 1.55", "S -3.18 0.77 -1.57", "S 3.18 0.77 -1.57", "S -1.61 3.50 -1.58", "S 1.61 3.50 -1.58", "S -1.59 3.51 1.60", "S 1.59 3.51 1.60", "W 3.22 -1.07 -0.04", "W -3.22 -1.07 -0.04", "S 0.00 -4.81 -1.61", "S 0.00 -4.77 1.54"]}, {"charge": 0, "method": "HSE06", "net_spin_μB": 0, "structure": "One S lies 1.04 Å inwards and 0.34 Å sideways from a site of S, with 1 Si at 2.22 Å and 2 W at 2.24 Å. One Si lies 0.12 Å along the normal and 0.70 Å sideways from a site of W, with 5 S at 2.22 Å and 2 W at 2.64 Å. A site of S is empty, and around it W–W is 3.46 Å, against 3.16 Å in the perfect sheet.", "Bader_charges_e": ["S -1.06", "Si +2.26"], "one_electron_levels_in_the_gap_eV": {"HSE06": ["0.37: filled, 66% on W, 34% on S", "1.75: empty, 67% on W, 33% on S", "1.93: empty, 52% on W, 44% on S"], "r²SCAN+rVV10 with spin–orbit coupling": ["0.25 (×2): filled", "1.03 (×2): empty", "1.25 (×2): empty"]}, "nearest_atoms": ["S 0.00 0.62 -0.54", "Si 0.00 -1.57 -0.16", "S 1.65 -1.79 -1.63", "S -1.65 -1.79 -1.63", "S 1.55 -1.71 1.43", "S -1.55 -1.71 1.43", "W 1.73 1.93 0.01", "W -1.73 1.93 0.01", "W 1.60 -3.67 -0.05", "W -1.60 -3.67 -0.05", "S -1.59 3.69 1.59", "S 1.59 3.69 1.59", "S -1.61 3.68 -1.57", "S 1.61 3.68 -1.57", "S 3.20 0.95 1.57", "S -3.20 0.95 1.57", "S 3.21 1.00 -1.59", "S -3.22 1.00 -1.59", "W 3.23 -0.82 -0.05", "W -3.23 -0.82 -0.05", "S 0.00 -4.57 -1.61", "S 0.00 -4.53 1.52"], "next_states_found": [{"higher_by_eV": {"HSE06": 0.37}, "net_spin_μB": 2, "structure": "One S lies 1.55 Å inwards and 0.31 Å sideways from a site of S, with 1 Si at 2.20 Å and 2 W at 2.23 Å. One Si lies 0.69 Å sideways from a site of W, with 5 S at 2.20 and 2.23 (×4) Å and 2 W at 2.64 Å. A site of S is empty, and around it W–W is 3.55 Å, against 3.16 Å in the perfect sheet."}]}, {"charge": -1, "method": "HSE06", "net_spin_μB": 1, "structure": "One Si lies 0.23 Å along the normal and 0.56 Å sideways from a site of W, with 5 S at 2.23 (×4) and 2.25 Å and 2 W at 2.75 Å. A site of S is empty, and around it W–W is 3.26 Å, against 3.16 Å in the perfect sheet. The two sites are 2.40 Å apart.", "largest_moments_μB": ["W 0.33", "W 0.33", "S 0.10"], "Bader_charges_e": ["Si +2.32"], "one_electron_levels_in_the_gap_eV": {"HSE06": ["0.10: up, filled, 61% on W, 36% on S", "0.55: up, filled, 65% on W, 33% on S", "0.82: up, filled, 58% on W, 37% on S, 5% on Si", "2.08: up, empty, 69% on W, 31% on S", "0.25: down, filled, 65% on W, 32% on S", "0.61: down, filled, 65% on W, 34% on S", "1.87: down, empty, 60% on W, 36% on S"], "r²SCAN+rVV10 with spin–orbit coupling": ["0.06: filled", "0.41: filled", "0.49: filled", "0.68: filled", "1.46: empty"]}, "charge_correction_eV": 0.77, "nearest_atoms": ["Si 0.00 -1.19 -0.29", "S 0.00 0.91 -1.12", "S 1.51 -1.42 1.34", "S -1.51 -1.43 1.34", "S -1.67 -1.58 -1.69", "S 1.67 -1.58 -1.70", "W -1.63 2.15 -0.02", "W 1.63 2.15 -0.02", "W 1.59 -3.42 -0.08", "W -1.59 -3.42 -0.08", "S -1.56 3.91 1.58", "S 1.56 3.91 1.57", "S -3.14 1.18 1.52", "S 3.14 1.18 1.52", "W -3.23 -0.59 -0.09", "W 3.23 -0.59 -0.10", "S 0.00 -4.34 -1.62", "S 0.00 -4.27 1.50"], "next_states_found": [{"higher_by_eV": {"HSE06": 0.02}, "net_spin_μB": 1, "structure": "One S lies 1.56 Å inwards and 0.29 Å sideways from a site of S, with 1 Si at 2.19 Å and 2 W at 2.22 Å. One Si lies 0.66 Å sideways from a site of W, with 5 S at 2.19 and 2.22 (×4) Å and 2 W at 2.66 Å. A site of S is empty, and around it W–W is 3.64 Å, against 3.16 Å in the perfect sheet."}]}, {"charge": -2, "method": "HSE06", "net_spin_μB": 0, "structure": "One Si lies 0.27 Å along the normal and 0.50 Å sideways from a site of W, with 5 S at 2.22 (×2) and 2.24 (×3) Å and 3 W at 2.80 (×2) and 3.28 Å. A site of S is empty, and around it W–W is 3.11 Å, against 3.16 Å in the perfect sheet. The two sites are 2.40 Å apart.", "Bader_charges_e": ["Si +2.33"], "one_electron_levels_in_the_gap_eV": {"HSE06": ["0.19: filled, 61% on W, 35% on S", "0.42: filled, 66% on W, 32% on S", "0.83: filled, 64% on W, 34% on S", "1.29: filled, 62% on W, 34% on S"], "r²SCAN+rVV10 with spin–orbit coupling": ["0.25 (×2): filled", "0.64 (×2): filled", "1.03 (×2): filled"]}, "charge_correction_eV": 3.13, "nearest_atoms": ["Si 0.00 -1.16 -0.35", "S 0.00 0.89 -1.27", "S -1.49 -1.45 1.30", "S 1.49 -1.45 1.30", "S 1.68 -1.63 -1.72", "S -1.68 -1.63 -1.72", "W 1.55 2.12 -0.04", "W -1.56 2.12 -0.04", "W 1.59 -3.45 -0.10", "W -1.59 -3.45 -0.10", "S 3.09 1.16 1.49", "S -3.09 1.16 1.49", "S -1.53 3.88 1.57", "S 1.53 3.88 1.57", "W 3.22 -0.62 -0.11", "W -3.22 -0.62 -0.11", "S 0.00 -4.37 -1.64", "S 0.00 -4.29 1.49"], "next_states_found": [{"higher_by_eV": {"HSE06": 0.4}, "net_spin_μB": 2, "structure": "One S lies 1.56 Å inwards and 0.18 Å sideways from a site of S, with 1 Si at 2.21 Å and 2 W at 2.24 Å. One Si lies 0.56 Å sideways from a site of W, with 5 S at 2.22 Å and 2 W at 2.71 Å. A site of S is empty, and around it W–W is 3.84 Å, against 3.16 Å in the perfect sheet."}]}], "lowest_neutral_shapes_of_the_search": [{"method": "r²SCAN+rVV10, roughly, in the small cell", "above_the_lowest_eV": 0.0, "net_spin_μB": 0, "structure": "One S lies 1.12 Å inwards and 0.34 Å sideways from a site of S, with 1 Si at 2.22 Å and 2 W at 2.24 Å. One Si lies 0.10 Å along the normal and 0.71 Å sideways from a site of W, with 5 S at 2.23 (×4) and 2.24 Å and 2 W at 2.64 Å. A site of S is empty, and around it W–W is 3.47 Å, against 3.17 Å in the perfect sheet."}, {"method": "r²SCAN+rVV10, roughly, in the small cell", "above_the_lowest_eV": 1.09, "net_spin_μB": 0, "structure": "One Si lies 0.43 Å along the normal and 0.54 Å sideways from a site of W, with 4 S at 2.18, 2.22, 2.28 and 2.39 Å and 3 W at 2.68, 2.84 and 3.03 Å. From it, that site's other neighbours are 1 S at 3.32 Å. A site of S is empty, and around it W–W is 3.02 Å, against 3.17 Å in the perfect sheet. The two sites are 2.40 Å apart."}], "run_times": ["r²SCAN+rVV10 single point in our DFT code (48 atoms): 13 s on 4 vCPUs (AMD EPYC).", "r²SCAN+rVV10 rough relaxations of the search, up to eight in turn, in our DFT code, 19 runs (47 atoms): 31 to 960 s each on 4 vCPUs (AMD EPYC 9755).", "relaxations with a learned potential, and not DFT (47 atoms): 3 s on one shared H100.", "relaxations with the learned potential PET-MAD, and not DFT (47 atoms): 90 s on 16 vCPUs (Intel Xeon).", "r²SCAN+rVV10 single point in our DFT code, 7 runs (107 to 108 atoms): 21 to 108 s each on 16 vCPUs (AMD EPYC, AMD EPYC 9755).", "r²SCAN+rVV10 relaxation in our DFT code, 12 runs (107 atoms): 56 to 196 s each on 16 vCPUs (AMD EPYC 9755, Intel Xeon 6975P-C).", "HSE06 single point in our DFT code (108 atoms): 15 s on one H200.", "HSE06 relaxation in our DFT code, 12 runs (107 atoms): 12 to 25 s each on one H100.", "HSE06 search for a lower electronic state in our DFT code, 6 runs (107 atoms): 33 to 77 s each on one H100.", "r²SCAN+rVV10 search for a lower electronic state in our DFT code, 6 runs (107 atoms): 243 to 939 s each on 16 vCPUs (AMD EPYC 9755, Intel Xeon 6975P-C).", "screened hybrid single point in our DFT code (108 atoms): 20 s on one H200.", "screened hybrid single point with a search for a lower electronic state in our DFT code, 5 runs (107 atoms): 36 to 89 s each on one H100.", "rev-vdW-DF2 single point in our DFT code (108 atoms): 19 s on 16 vCPUs (AMD EPYC).", "rev-vdW-DF2 relaxation with a search for a lower electronic state in our DFT code, 5 runs (107 atoms): 74 to 339 s each on 16 vCPUs (AMD EPYC 9755, Intel Xeon 6975P-C, Intel Xeon Platinum 8259CL).", "r²SCAN+rVV10 spin–orbit single point in our DFT code (108 atoms): 9 s on one H200.", "r²SCAN+rVV10 spin–orbit single point with a search for a lower electronic state in our DFT code, 5 runs (107 atoms): 15 to 32 s each on one H100."]}